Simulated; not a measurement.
{"formula": "Ti2MnFe", "space_group": "P4/mmm", "property": "relaxed structure and formation energy", "method": {"name": "r²SCAN", "program": "our DFT code", "known_error": "On magnetic metals in our tests, it missed measured formation enthalpies by 0.08 eV per atom and volumes by 2% on average. Its competing phases and elements may have used any of our builds. Put on one zero, their energies agreed within 0.13 meV per atom in nine of ten, but about one magnetic run in fifty ended in another state."}, "notes": ["A learned potential took the relaxation's first steps, and DFT finished it. No distortion of lower symmetry was looked for, except any that an order of spins or orbitals brings, so the crystal may be unstable against one.", "The hull is built from a list of measured and predicted phases of these elements, in the same method. Most of those were relaxed by a learned potential and then loosely by DFT, which in a few left the potential's cell as it was.", "In our tests the cohesive energies of 22 transition metals missed by 0.4 eV per atom on average, and a compound carries its elements' errors in proportion.", "The states at the Fermi level are averaged over about 0.1 eV.", "The formation energy is relative to ω-Ti (lower in r²SCAN than its usual form), antiferromagnetic δ-Mn (lower in r²SCAN than its usual form) and ferromagnetic bcc Fe.", "r²SCAN puts the magnetic metals Cr, Fe and Co too low in energy beside many of their compounds, so one that has been made can seem unstable, most of all where that element is among its competing phases. In our tests, the formation energies of CoSb, Co₂P, Zr₂Co, HfCo₂, FeGe, FeSi and Cr₃Si lay about 0.1 to 0.2 eV per atom above measured ones, but those of Pt's alloys with Cr or Fe (CrPt₃, FePt, FePt₃ and Fe₃Pt) lay about as far below.", "r²SCAN can give a metal moments that are too large, or that the real one lacks, and can choose the wrong order."], "structure": {"cell": {"a": 2.992, "c": 6.177}, "sites": [["Ti", "2g", 0, 0, 0.2608], ["Mn", "1c", 0.5, 0.5, 0], ["Fe", "1d", 0.5, 0.5, 0.5]], "relaxed_in": "r²SCAN", "before_relaxation": {"source": "a calculated one from the Open Quantum Materials Database", "space_group": "P4/mmm", "cell": {"a": 2.953, "c": 5.917}, "sites": [["Ti", "2g", 0, 0, 0.2496], ["Mn", "1c", 0.5, 0.5, 0], ["Fe", "1d", 0.5, 0.5, 0.5]]}}, "values": {"formation_energy_eV_per_atom": -0.169, "energy_above_hull_meV_per_atom": 9, "cohesive_energy_eV_per_atom": 4.48, "band_gap_eV": 0.0, "states_at_fermi_level_per_eV_per_atom": 0.82, "unenhanced_sommerfeld_coefficient_mJ_per_K2_per_mol_of_atoms": 1.94, "density_g_per_cm3": 6.2, "volume_Å3_per_atom": 13.82, "magnetic_order": "ferrimagnetic", "kind_of_order_is_decided_in_this_method": true, "net_moment_μB_per_formula_unit": 1.57, "dimensions_of_bonding": 3, "is_polar": false, "nearest_neighbours_Å": {"Ti–Fe": 2.58, "Ti–Mn": 2.66}, "neighbours": {"Ti": "4 Fe at 2.58 Å, 4 Mn at 2.66 Å and 6 Ti (1 at 2.96, 4 at 2.99 and 1 at 3.22 Å)", "Mn": "8 Ti at 2.66 Å, 4 Mn at 2.99 Å and 2 Fe at 3.09 Å", "Fe": "8 Ti at 2.58 Å, 4 Fe at 2.99 Å and 2 Mn at 3.09 Å"}, "lowest_mixture_of_other_formulas": [{"formula": "Ti6MnFe5", "space_group": "Cmmm", "share_of_atoms": 0.6, "formation_energy_eV_per_atom": -0.215, "structure_is_from": "Alexandria"}, {"formula": "TiMn", "space_group": "Pm-3m", "share_of_atoms": 0.4, "formation_energy_eV_per_atom": -0.124, "structure_is_by_analogy": true}], "energy_above_that_mixture_meV_per_atom": 9}, "repeats": [{"of": "relaxation and ground state", "report": ["VASP relaxed Ti₂MnFe again in r²SCAN, from our DFT code's structure but with its own starting spins, with VASP's own PAW files and energies of the elements. Our DFT code's values are in brackets.", "It has space group P4/mmm, with a = 2.995 Å (2.992 Å), c = 6.220 Å (6.177 Å), and no atom shifted by more than 0.009 Å within the cell.", "Formation energy: −0.168 eV per atom (−0.169).", "Volume: 13.94 Å³ per atom (13.82).", "Gap: 0.00 eV (0.00).", "Net moment: 1.70 μB per formula unit (1.57).", "Largest site moment: 2.70 μB (2.57).", "Magnetism: ferrimagnetic, with a net moment of 1.70 μB per formula unit (μ₀M = 0.356 T). The moments within atomic spheres, whose radii are about 0.4 of each atom's shortest bond and so grow with it, are Ti −0.89, Mn 2.70, Fe 1.69 μB.", "This is the lowest state found from 19 collinear starts. On the structure relaxed from parallel spins, rougher runs with fewer k-points give the states these energies in meV per Mn or Fe atom, by the share of pairs that are opposed: parallel on Mn and Fe with Ti opposed, 0; none of Mn–Mn at 2.99 Å and all at 6.20 Å (no moment on Fe), +51; none of Mn–Mn at 2.99 Å, half of Fe–Mn at 3.10 Å and all of Mn–Mn at 6.20 Å (1.0 μB on Fe), +52; all of Mn–Mn at 2.99 Å and all at 6.20 Å (1.5 μB on Mn and no moment on Fe), +181. With each relaxed and with the full k-points, the best other state whose large spins aren't parallel lies 25 meV per Mn or Fe atom higher. The list leaves out further states, from +80 up.", "The best other state has relaxed into a structure that differs from this one by a strain of up to 3.6% and shifts of up to 0.05 Å. Whether parallel spins would gain by that change too isn't known."], "run_times": {"this_calculation": ["The learned potential PET-OMat, finite-difference Hessian to precondition DFT's relaxation, 7 runs: from 7 s (16 atoms) to 11 s (8 atoms) on 4 vCPUs, summing to 68 s."]}}], "notes_on_the_results": {"notes": ["Another structure of this formula, one from the Materials Project in space group Fm-3m, lies 15 meV per atom above the crystal."]}, "run_times": {"relaxation_and_ground_state": ["The learned potential PET-OMat, first guess at the structure, which DFT may not use (4 atoms): 11 s on 4 vCPUs (AMD EPYC).", "Our DFT code, r²SCAN single point, 3 runs (4 atoms, spin-polarised): from 11 s (486 k-points, light settings) to 47 s (192 k-points) on 4 vCPUs (AMD EPYC), summing to 71 s.", "Our DFT code, r²SCAN relaxation, 2 runs (4 atoms): 11 s (648 k-points, 6 steps) and 46 s (810 k-points, spin-polarised, 13 steps) on 4 vCPUs (AMD EPYC).", "Our DFT code, r²SCAN relaxation, 5 runs (spin-polarised): from 14 s (8 atoms, 324 k-points, 6 steps) to 30 s (8 atoms, 864 k-points, 8 steps) on 16 vCPUs (AMD EPYC), summing to 2.0 min.", "Our DFT code, r²SCAN single point, 27 runs: from 5 s (4 atoms, 576 k-points, light settings) to 33 s (8 atoms, 288 k-points, spin-polarised, light settings) on 4 vCPUs (AMD EPYC), summing to 7.3 min.", "Our DFT code, r²SCAN single point with band energies (4 atoms, 3,872 k-points, bands at 337 k-points, spin-polarised): 13 s on 16 vCPUs (AMD EPYC).", "Together these used 74 vCPU-minutes."]}}